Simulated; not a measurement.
{"material": "amorphous Hf₀.₆Ta₀.₄O₂.₂ on InP", "family": "amorphous insulators on silicon, germanium and other cubic channels", "design": {"channel": "InP", "host": "Hf", "guest": "Ta", "share": 0.4, "nitrogen": 0}, "what": "one periodic stack of amorphous Hf₀.₆Ta₀.₄O₂.₂ and InP(001), with two interfaces", "formula": "Hf27In48Ta18O111P40", "method": "A stack is periodic, with two abrupt interfaces on InP(001), and has no native oxide, interlayer, hydrogen or fixed charge. Both of the channel's faces end in In. The insulator has just enough extra anions to take the electrons of the faces' cut bonds. The insulator was melted and quenched between the faces by the learned potential PET-MAD, with every mass set to 25 u, under restraints that keep the channel whole, its back bonds free of anions, the anions apart and the film unpolarised. Then r²SCAN relaxed it for up to about eight steps at one k-point, with the channel's inner planes held, and lined up the two sides by the potentials at their atoms. The insulator's edges are medians over 6 cells of the glass alone, which PET-MAD quenched and r²SCAN relaxed. They are from PBE0 with 1/ε∞ of exact exchange, in one snapshot of PET-MAD's zero-point and 300 K vibrations. The channel's edges are HSE06's at r²SCAN's lattice, with the valence edge raised as spin–orbit coupling raises r²SCAN's. The code is our DFT code, but for the channel's lattice and spin–orbit shift and the glass's ε∞, which are VASP's.", "check_against_measurements": {"summary": "This method failed its check, against internal photoemission from one group on 12 channels and photoemission from seven groups on silicon. Between channels, a change in the insulator's conduction edge over the channel's valence edge was 0.68 eV off (root mean square), where 0.5 was allowed and predicting no change gives 0.70. A change of insulator was 0.69 eV off for electrons, against 0.64, and 0.87 for holes, against 0.92. Without silica, both were about twice as far off as predicting no change. Against internal photoemission, the conduction edges of insulators other than silica lay 0.5 eV too low on silicon, on average, and 0.5 eV too high on germanium. Barriers for holes were 0.7 eV too high on average, and Al₂O₃'s and HfO₂'s on silicon 0.9 to 2.3 eV too high. Nine of the alloy channels weren't compared, SiGe among them. The channel's gap, which the barrier for electrons subtracts, is unchecked, as are the density, the permittivity and the bonds.", "properties": {}}, "caveats": ["The potential feels no long-range field, and it sets where the ions near the interface end up, and so the interface's dipole. Melting eight pairs again in r²SCAN moved their mean barriers by up to 0.7 eV, and the standard errors leave that out.", "A stack has a gap if r²SCAN gives it over 0.3 eV at its one k-point. The others are averaged in, and the mean is unsound if they are the majority.", "By our own rule, a cell is partly crystallised if its cations' strongest Bragg peak is over half a perfect crystal's. Glassy ones have 0.15 to 0.4 of it, and some lie between.", "The hybrid's gaps of these glasses can miss those of real films by about 2 eV either way. Silica's is 9.9 eV against a measured 8.9 (Afanas'ev and Stesmans, 2000)."], "this_stack": {"electron_barrier_ev": 2.503, "hole_barrier_ev": 2.078, "r2scan_gap_at_one_k_point_ev": 1.828}, "mean_of_all_stacks": {"electron_barrier_ev": 2.285, "hole_barrier_ev": 2.296, "percent_with_a_gap": 100.0}, "partly_crystallised": false, "strongest_bragg_peak_of_the_cations": 0.256, "mean_atom_of_the_channel_faces": {"bonds_to_insulator_anions": 2.375, "bonds_to_insulator_cations": 0.188, "bonds_along_the_face": 0.0, "share_with_under_four_bonds": 0.0}, "largest_force_left_ev_angstrom": 0.124, "quench_ps": 13.8, "structure_from_learned_potential": {"lattice_angstrom": [[11.81, 0.0, 0.0], [0.0, 11.81, 0.0], [0.0, 0.0, 32.776]], "sites_fractional": [["In", 0.9558, 0.9772, 0.4478], ["In", 0.2795, 0.2341, 0.4626], ["In", 0.0087, 0.4876, 0.4324], ["In", 0.2533, 0.7529, 0.4329], ["In", 0.4905, 0.9783, 0.4402], ["In", 0.7633, 0.2605, 0.4559], ["In", 0.4931, 0.5236, 0.457], ["In", 0.7562, 0.7212, 0.4651], ["P", 0.1431, 0.3496, 0.4031], ["P", 0.3754, 0.1278, 0.4039], ["P", 0.1086, 0.8838, 0.4019], ["P", 0.3761, 0.6127, 0.4007], ["P", 0.6221, 0.3817, 0.4138], ["P", 0.8599, 0.1255, 0.405], ["P", 0.6392, 0.8576, 0.4081], ["P", 0.8707, 0.626, 0.4062], ["In", 0.9981, 0.2441, 0.3602], ["In", 0.2474, 0.0041, 0.36], ["In", 0.995, 0.7481, 0.3589], ["In", 0.2443, 0.4901, 0.3581], ["In", 0.5042, 0.2553, 0.3625], ["In", 0.741, 0.9932, 0.3601], ["In", 0.5051, 0.7508, 0.3604], ["In", 0.7447, 0.4965, 0.3619], ["P", 0.125, 0.125, 0.3153], ["P", 0.375, 0.375, 0.3153], ["P", 0.125, 0.625, 0.3153], ["P", 0.375, 0.875, 0.3153], ["P", 0.625, 0.125, 0.3153], ["P", 0.875, 0.375, 0.3153], ["P", 0.625, 0.625, 0.3153], ["P", 0.875, 0.875, 0.3153], ["In", 0.0, 0.0, 0.2702], ["In", 0.25, 0.25, 0.2702], ["In", 0.0, 0.5, 0.2702], ["In", 0.25, 0.75, 0.2702], ["In", 0.5, 0.0, 0.2702], ["In", 0.75, 0.25, 0.2702], ["In", 0.5, 0.5, 0.2702], ["In", 0.75, 0.75, 0.2702], ["P", 0.125, 0.375, 0.2252], ["P", 0.375, 0.125, 0.2252], ["P", 0.125, 0.875, 0.2252], ["P", 0.375, 0.625, 0.2252], ["P", 0.625, 0.375, 0.2252], ["P", 0.875, 0.125, 0.2252], ["P", 0.625, 0.875, 0.2252], ["P", 0.875, 0.625, 0.2252], ["In", 0.0, 0.25, 0.1802], ["In", 0.25, 0.0, 0.1802], ["In", 0.0, 0.75, 0.1802], ["In", 0.25, 0.5, 0.1802], ["In", 0.5, 0.25, 0.1802], ["In", 0.75, 0.0, 0.1802], ["In", 0.5, 0.75, 0.1802], ["In", 0.75, 0.5, 0.1802], ["P", 0.125, 0.125, 0.1351], ["P", 0.375, 0.375, 0.1351], ["P", 0.125, 0.625, 0.1351], ["P", 0.375, 0.875, 0.1351], ["P", 0.625, 0.125, 0.1351], ["P", 0.875, 0.375, 0.1351], ["P", 0.625, 0.625, 0.1351], ["P", 0.875, 0.875, 0.1351], ["In", 0.0015, 0.0022, 0.0896], ["In", 0.2547, 0.2471, 0.0894], ["In", 0.001, 0.4981, 0.0911], ["In", 0.2459, 0.7544, 0.0883], ["In", 0.5014, 0.0051, 0.0897], ["In", 0.7504, 0.2493, 0.0872], ["In", 0.4927, 0.5057, 0.0916], ["In", 0.7532, 0.7476, 0.091], ["P", 0.1206, 0.368, 0.0471], ["P", 0.3948, 0.1449, 0.041], ["P", 0.1369, 0.8939, 0.0393], ["P", 0.359, 0.6157, 0.0444], ["P", 0.6198, 0.3898, 0.0466], ["P", 0.8872, 0.1267, 0.0422], ["P", 0.6204, 0.8681, 0.0498], ["P", 0.8943, 0.6351, 0.0456], ["In", 0.0384, 0.2351, 0.9921], ["In", 0.2864, 0.01, 0.9955], ["In", 0.0086, 0.7694, 0.9964], ["In", 0.2278, 0.4924, 0.9966], ["In", 0.488, 0.302, 0.993], ["In", 0.7677, 0.9748, 0.009], ["In", 0.4891, 0.7417, 0.0052], ["In", 0.746, 0.5269, 0.0075], ["O", 0.3245, 0.9198, 0.6313], ["O", 0.827, 0.7503, 0.6693], ["O", 0.276, 0.198, 0.6396], ["O", 0.9972, 0.7256, 0.5509], ["Hf", 0.4964, 0.85, 0.7969], ["Hf", 0.8801, 0.5797, 0.8777], ["Ta", 0.8908, 0.1244, 0.8944], ["O", 0.5571, 0.8053, 0.7379], ["Hf", 0.4315, 0.5222, 0.9107], ["O", 0.9438, 0.0241, 0.5802], ["O", 0.1006, 0.6812, 0.6736], ["O", 0.0156, 0.0288, 0.8778], ["O", 0.7915, 0.3781, 0.9746], ["O", 0.9793, 0.6942, 0.7464], ["O", 0.3998, 0.615, 0.6896], ["O", 0.1858, 0.7651, 0.4906], ["O", 0.7558, 0.0798, 0.77], ["O", 0.9897, 0.1068, 0.7827], ["O", 0.9343, 0.5836, 0.8205], ["O", 0.2571, 0.0943, 0.5688], ["O", 0.8537, 0.4089, 0.8877], ["O", 0.9586, 0.0534, 0.5054], ["Ta", 0.2015, 0.8111, 0.6588], ["Hf", 0.7407, 0.7362, 0.9426], ["O", 0.9268, 0.2183, 0.8486], ["O", 0.8569, 0.903, 0.8163], ["Hf", 0.882, 0.6164, 0.5661], ["O", 0.4466, 0.5489, 0.5178], ["O", 0.2571, 0.0157, 0.8878], ["Hf", 0.6017, 0.5811, 0.8113], ["O", 0.6916, 0.2735, 0.8079], ["O", 0.2879, 0.7046, 0.6221], ["Ta", 0.2329, 0.2757, 0.9253], ["O", 0.2039, 0.4561, 0.6595], ["O", 0.4273, 0.808, 0.8548], ["O", 0.4083, 0.8871, 0.9762], ["O", 0.4704, 0.2343, 0.5609], ["O", 0.7664, 0.0176, 0.8873], ["O", 0.8068, 0.8226, 0.5735], ["Ta", 0.6763, 0.8995, 0.5931], ["O", 0.5585, 0.5146, 0.7545], ["Ta", 0.2941, 0.3238, 0.6712], ["O", 0.5211, 0.008, 0.5828], ["Ta", 0.7243, 0.3778, 0.9249], ["O", 0.1974, 0.1581, 0.9679], ["O", 0.5982, 0.6543, 0.4794], ["O", 0.4805, 0.6244, 0.5983], ["O", 0.7249, 0.0261, 0.5574], ["O", 0.3985, 0.3474, 0.4884], ["O", 0.2613, 0.8233, 0.9164], ["O", 0.2963, 0.3938, 0.8809], ["Hf", 0.6828, 0.8442, 0.6889], ["O", 0.0371, 0.5921, 0.8972], ["O", 0.5311, 0.0709, 0.4901], ["Hf", 0.4357, 0.7934, 0.5992], ["O", 0.628, 0.7474, 0.8239], ["O", 0.6469, 0.6683, 0.9875], ["O", 0.941, 0.1681, 0.9444], ["Hf", 0.0299, 0.5149, 0.667], ["O", 0.567, 0.8337, 0.6371], ["O", 0.7253, 0.4997, 0.8389], ["O", 0.1162, 0.9275, 0.5405], ["O", 0.5918, 0.4669, 0.9175], ["O", 0.7338, 0.1993, 0.6889], ["O", 0.0544, 0.8227, 0.918], ["Ta", 0.4424, 0.3939, 0.5437], ["Hf", 0.7671, 0.5876, 0.6554], ["O", 0.1218, 0.3206, 0.8104], ["O", 0.3571, 0.8802, 0.4612], ["Hf", 0.3198, 0.6833, 0.8309], ["O", 0.2732, 0.1706, 0.8238], ["O", 0.4501, 0.6766, 0.784], ["O", 0.7517, 0.2279, 0.8983], ["Hf", 0.9442, 0.8794, 0.541], ["Hf", 0.6222, 0.1124, 0.9167], ["O", 0.7407, 0.6297, 0.7685], ["O", 0.7245, 0.612, 0.5967], ["O", 0.1458, 0.6468, 0.9716], ["Ta", 0.3545, 0.1795, 0.771], ["O", 0.9841, 0.3513, 0.6615], ["O", 0.7297, 0.4245, 0.6533], ["Hf", 0.8279, 0.2986, 0.6538], ["Ta", 0.8836, 0.5753, 0.7656], ["O", 0.1692, 0.765, 0.8502], ["O", 0.9133, 0.3542, 0.4717], ["O", 0.2547, 0.0727, 0.7483], ["O", 0.3682, 0.4117, 0.9601], ["O", 0.7389, 0.9488, 0.6416], ["O", 0.8736, 0.8505, 0.4833], ["O", 0.9295, 0.5715, 0.625], ["Hf", 0.3733, 0.076, 0.6107], ["O", 0.4651, 0.5623, 0.8512], ["O", 0.5975, 0.263, 0.9458], ["O", 0.9904, 0.2342, 0.5507], ["Ta", 0.5133, 0.6431, 0.7267], ["Hf", 0.393, 0.1007, 0.8666], ["O", 0.4881, 1.0, 0.9038], ["O", 0.2439, 0.5408, 0.808], ["O", 0.878, 0.4117, 0.7732], ["Ta", 0.8579, 0.1392, 0.5569], ["O", 0.6054, 0.9938, 0.7076], ["O", 0.8948, 0.5363, 0.7028], ["O", 0.0975, 0.49, 0.488], ["Hf", 0.5847, 0.1242, 0.54], ["O", 0.7395, 0.2024, 0.5157], ["O", 0.3162, 0.8332, 0.7899], ["Ta", 0.2556, 0.3923, 0.8246], ["O", 0.3556, 0.8523, 0.5495], ["Hf", 0.3629, 0.5481, 0.6317], ["O", 0.4527, 0.6714, 0.9391], ["Hf", 0.966, 0.8022, 0.7007], ["O", 0.2811, 0.6123, 0.8908], ["Ta", 0.5898, 0.1412, 0.6975], ["O", 0.6257, 0.8206, 0.9095], ["O", 0.8204, 0.7409, 0.8838], ["O", 0.6356, 0.6608, 0.6875], ["O", 0.5808, 0.7871, 0.5601], ["O", 0.5529, 0.1632, 0.8577], ["Ta", 0.0209, 0.3745, 0.5139], ["O", 0.5921, 0.437, 0.5538], ["O", 0.803, 0.2209, 0.6009], ["Hf", 0.6042, 0.6138, 0.5447], ["O", 0.3035, 0.2728, 0.7243], ["Hf", 0.0895, 0.1521, 0.8297], ["O", 0.7929, 0.575, 0.9354], ["O", 0.772, 0.6226, 0.5199], ["O", 0.3768, 0.2048, 0.9135], ["O", 0.6722, 0.039, 0.9647], ["Hf", 0.7255, 0.8618, 0.8554], ["O", 0.1509, 0.2631, 0.5055], ["O", 0.1392, 0.3798, 0.9547], ["O", 0.218, 0.054, 0.488], ["Hf", 0.4382, 0.8361, 0.9166], ["O", 0.4927, 0.1459, 0.6542], ["O", 0.067, 0.8884, 0.6561], ["O", 0.1425, 0.9766, 0.8207], ["O", 0.5185, 0.1894, 0.7483], ["Hf", 0.194, 0.924, 0.7638], ["O", 0.2459, 0.8414, 0.7107], ["O", 0.6204, 0.958, 0.8192], ["Hf", 0.8213, 0.3543, 0.8252], ["Ta", 0.1534, 0.6859, 0.9153], ["O", 0.3777, 0.3337, 0.7945], ["O", 0.8251, 0.8986, 0.724], ["Ta", 0.1454, 0.9096, 0.8775], ["O", 0.4402, 0.0533, 0.7991], ["O", 0.0308, 0.916, 0.7436], ["Hf", 0.1183, 0.1065, 0.5358], ["O", 0.4242, 0.3976, 0.6588], ["O", 0.136, 0.2247, 0.8867], ["O", 0.8494, 0.835, 0.9748], ["Ta", 0.255, 0.8946, 0.5096], ["Hf", 0.6145, 0.1268, 0.8012], ["O", 0.9487, 0.4629, 0.5526], ["Ta", 0.8852, 0.989, 0.7707], ["O", 0.3377, 0.4398, 0.5832]]}, "structure_after_r2scan": {"lattice_angstrom": [[11.81, 0.0, 0.0], [0.0, 11.81, 0.0], [0.0, 0.0, 32.776]], "sites_fractional": [["In", 0.9554, 0.9775, 0.4486], ["In", 0.2781, 0.2246, 0.4644], ["In", 0.009, 0.484, 0.4314], ["In", 0.2511, 0.7528, 0.4338], ["In", 0.4902, 0.9784, 0.4408], ["In", 0.7639, 0.2609, 0.4561], ["In", 0.4947, 0.5255, 0.457], ["In", 0.7561, 0.7195, 0.4665], ["P", 0.1445, 0.3457, 0.4034], ["P", 0.3759, 0.1272, 0.404], ["P", 0.1074, 0.8833, 0.4022], ["P", 0.3744, 0.613, 0.4012], ["P", 0.6217, 0.3817, 0.4143], ["P", 0.8598, 0.1256, 0.4051], ["P", 0.6392, 0.8567, 0.4092], ["P", 0.8708, 0.6251, 0.407], ["In", 0.998, 0.244, 0.3602], ["In", 0.2475, 0.0034, 0.3603], ["In", 0.9942, 0.7471, 0.3591], ["In", 0.2429, 0.4887, 0.3584], ["In", 0.5042, 0.2553, 0.3625], ["In", 0.7407, 0.9926, 0.3605], ["In", 0.5045, 0.7508, 0.3609], ["In", 0.745, 0.4963, 0.3621], ["P", 0.125, 0.125, 0.3153], ["P", 0.375, 0.375, 0.3153], ["P", 0.125, 0.625, 0.3153], ["P", 0.375, 0.875, 0.3153], ["P", 0.625, 0.125, 0.3153], ["P", 0.875, 0.375, 0.3153], ["P", 0.625, 0.625, 0.3153], ["P", 0.875, 0.875, 0.3153], ["In", 0.0, 0.0, 0.2702], ["In", 0.25, 0.25, 0.2702], ["In", 0.0, 0.5, 0.2702], ["In", 0.25, 0.75, 0.2702], ["In", 0.5, 0.0, 0.2702], ["In", 0.75, 0.25, 0.2702], ["In", 0.5, 0.5, 0.2702], ["In", 0.75, 0.75, 0.2702], ["P", 0.125, 0.375, 0.2252], ["P", 0.375, 0.125, 0.2252], ["P", 0.125, 0.875, 0.2252], ["P", 0.375, 0.625, 0.2252], ["P", 0.625, 0.375, 0.2252], ["P", 0.875, 0.125, 0.2252], ["P", 0.625, 0.875, 0.2252], ["P", 0.875, 0.625, 0.2252], ["In", 0.0, 0.25, 0.1802], ["In", 0.25, 0.0, 0.1802], ["In", 0.0, 0.75, 0.1802], ["In", 0.25, 0.5, 0.1802], ["In", 0.5, 0.25, 0.1802], ["In", 0.75, 0.0, 0.1802], ["In", 0.5, 0.75, 0.1802], ["In", 0.75, 0.5, 0.1802], ["P", 0.125, 0.125, 0.1351], ["P", 0.375, 0.375, 0.1351], ["P", 0.125, 0.625, 0.1351], ["P", 0.375, 0.875, 0.1351], ["P", 0.625, 0.125, 0.1351], ["P", 0.875, 0.375, 0.1351], ["P", 0.625, 0.625, 0.1351], ["P", 0.875, 0.875, 0.1351], ["In", 0.0023, 0.0021, 0.0894], ["In", 0.2555, 0.2452, 0.0894], ["In", 0.0034, 0.4953, 0.092], ["In", 0.2477, 0.7527, 0.0882], ["In", 0.5019, 0.0036, 0.0897], ["In", 0.7475, 0.253, 0.0872], ["In", 0.4945, 0.5033, 0.0906], ["In", 0.752, 0.7476, 0.0917], ["P", 0.1186, 0.3637, 0.0475], ["P", 0.3926, 0.1398, 0.0407], ["P", 0.138, 0.8914, 0.0397], ["P", 0.3587, 0.613, 0.044], ["P", 0.621, 0.3909, 0.0438], ["P", 0.8864, 0.1311, 0.0433], ["P", 0.6193, 0.8657, 0.0499], ["P", 0.8917, 0.6309, 0.0484], ["In", 0.0364, 0.2304, 0.9921], ["In", 0.2861, 0.0039, 0.9943], ["In", 0.0064, 0.7602, 0.0012], ["In", 0.2253, 0.4876, 0.9974], ["In", 0.4836, 0.2947, 0.9929], ["In", 0.7689, 0.9778, 0.012], ["In", 0.4912, 0.7367, 0.0043], ["In", 0.7521, 0.5296, 0.0037], ["O", 0.3217, 0.9187, 0.6312], ["O", 0.8255, 0.7428, 0.6697], ["O", 0.2746, 0.1964, 0.6388], ["O", 0.9971, 0.7274, 0.5536], ["Hf", 0.4938, 0.8383, 0.7968], ["Hf", 0.8907, 0.5755, 0.886], ["Ta", 0.8917, 0.1152, 0.8946], ["O", 0.5543, 0.796, 0.7383], ["Hf", 0.427, 0.517, 0.9107], ["O", 0.9442, 0.0261, 0.5797], ["O", 0.0981, 0.6773, 0.6761], ["O", 0.0167, 0.0219, 0.8767], ["O", 0.7841, 0.3756, 0.972], ["O", 0.9729, 0.6887, 0.7522], ["O", 0.393, 0.6128, 0.6882], ["O", 0.1872, 0.7642, 0.492], ["O", 0.7462, 0.0584, 0.7675], ["O", 0.9798, 0.0993, 0.7849], ["O", 0.902, 0.5507, 0.8254], ["O", 0.2523, 0.0904, 0.569], ["O", 0.8318, 0.4137, 0.8896], ["O", 0.9522, 0.0578, 0.5053], ["Ta", 0.1999, 0.8113, 0.6583], ["Hf", 0.7503, 0.7491, 0.9445], ["O", 0.9304, 0.2197, 0.8527], ["O", 0.8534, 0.8902, 0.8157], ["Hf", 0.8815, 0.6168, 0.567], ["O", 0.4468, 0.5391, 0.5177], ["O", 0.2546, 0.0128, 0.8869], ["Hf", 0.5913, 0.5658, 0.809], ["O", 0.7176, 0.2409, 0.8107], ["O", 0.2827, 0.7024, 0.6217], ["Ta", 0.2296, 0.2726, 0.926], ["O", 0.2009, 0.4522, 0.6594], ["O", 0.425, 0.7955, 0.855], ["O", 0.4076, 0.8806, 0.9758], ["O", 0.4655, 0.2245, 0.566], ["O", 0.7685, 0.0036, 0.887], ["O", 0.8039, 0.8194, 0.5735], ["Ta", 0.6727, 0.8964, 0.5929], ["O", 0.5482, 0.5048, 0.7515], ["Ta", 0.294, 0.3216, 0.6707], ["O", 0.5217, 0.0033, 0.5838], ["Ta", 0.7084, 0.3559, 0.9248], ["O", 0.1954, 0.1552, 0.9691], ["O", 0.5972, 0.6536, 0.4812], ["O", 0.4751, 0.6222, 0.5974], ["O", 0.7235, 0.0246, 0.5581], ["O", 0.4, 0.3302, 0.4917], ["O", 0.26, 0.8213, 0.9166], ["O", 0.2931, 0.39, 0.8817], ["Hf", 0.6801, 0.8369, 0.6883], ["O", 0.051, 0.5796, 0.8953], ["O", 0.5227, 0.0679, 0.4925], ["Hf", 0.4319, 0.7926, 0.5988], ["O", 0.6245, 0.7338, 0.8238], ["O", 0.6519, 0.6724, 0.9857], ["O", 0.9419, 0.1522, 0.9454], ["Hf", 0.0283, 0.5095, 0.6673], ["O", 0.5641, 0.8273, 0.637], ["O", 0.6864, 0.4548, 0.8335], ["O", 0.1118, 0.9289, 0.5393], ["O", 0.5887, 0.4612, 0.9208], ["O", 0.7345, 0.1878, 0.6892], ["O", 0.0515, 0.8153, 0.9154], ["Ta", 0.4405, 0.3852, 0.545], ["Hf", 0.7652, 0.5809, 0.6555], ["O", 0.1147, 0.3157, 0.8097], ["O", 0.3534, 0.8835, 0.4609], ["Hf", 0.3163, 0.6735, 0.8304], ["O", 0.2701, 0.174, 0.8243], ["O", 0.4435, 0.6664, 0.7834], ["O", 0.7518, 0.2108, 0.9005], ["Hf", 0.9421, 0.8788, 0.5418], ["Hf", 0.6241, 0.0902, 0.916], ["O", 0.7329, 0.6166, 0.7684], ["O", 0.7219, 0.6058, 0.5974], ["O", 0.1421, 0.645, 0.9725], ["Ta", 0.355, 0.1782, 0.7711], ["O", 0.9799, 0.3469, 0.6632], ["O", 0.7288, 0.418, 0.657], ["Hf", 0.8254, 0.2912, 0.6546], ["Ta", 0.8767, 0.5653, 0.7665], ["O", 0.17, 0.7597, 0.8495], ["O", 0.913, 0.3546, 0.4723], ["O", 0.2521, 0.0712, 0.7496], ["O", 0.3643, 0.4064, 0.9607], ["O", 0.7361, 0.9426, 0.6419], ["O", 0.8743, 0.8495, 0.4843], ["O", 0.9277, 0.5665, 0.6255], ["Hf", 0.3729, 0.0784, 0.6096], ["O", 0.4593, 0.5536, 0.8515], ["O", 0.5912, 0.2426, 0.9461], ["O", 0.9859, 0.2371, 0.5511], ["Ta", 0.5079, 0.6362, 0.7249], ["Hf", 0.3905, 0.1008, 0.8669], ["O", 0.4805, 0.9942, 0.9042], ["O", 0.2375, 0.5308, 0.8097], ["O", 0.8731, 0.4021, 0.7697], ["Ta", 0.8549, 0.14, 0.5561], ["O", 0.5985, 0.9835, 0.7066], ["O", 0.8961, 0.5382, 0.7038], ["O", 0.0978, 0.4913, 0.4868], ["Hf", 0.5828, 0.122, 0.541], ["O", 0.735, 0.2002, 0.5155], ["O", 0.3158, 0.8292, 0.7897], ["Ta", 0.2509, 0.3818, 0.8256], ["O", 0.3539, 0.8559, 0.5495], ["Hf", 0.3573, 0.5457, 0.6301], ["O", 0.4518, 0.6648, 0.94], ["Hf", 0.9652, 0.7886, 0.7021], ["O", 0.2824, 0.6111, 0.8918], ["Ta", 0.5894, 0.1324, 0.6981], ["O", 0.6251, 0.8183, 0.9093], ["O", 0.8181, 0.7315, 0.8845], ["O", 0.6323, 0.6538, 0.6869], ["O", 0.5789, 0.7821, 0.5607], ["O", 0.5532, 0.1556, 0.8589], ["Ta", 0.0224, 0.3772, 0.5138], ["O", 0.5897, 0.4303, 0.5561], ["O", 0.7995, 0.2207, 0.6006], ["Hf", 0.6027, 0.6078, 0.5458], ["O", 0.3071, 0.2703, 0.7239], ["Hf", 0.0854, 0.1485, 0.8292], ["O", 0.8318, 0.5991, 0.9458], ["O", 0.7715, 0.619, 0.5208], ["O", 0.3729, 0.202, 0.9147], ["O", 0.6695, 0.0193, 0.9651], ["Hf", 0.7219, 0.8478, 0.8539], ["O", 0.1503, 0.2646, 0.5073], ["O", 0.1344, 0.3761, 0.9554], ["O", 0.2122, 0.0567, 0.4881], ["Hf", 0.44, 0.8282, 0.9158], ["O", 0.4888, 0.1431, 0.656], ["O", 0.0625, 0.8827, 0.6576], ["O", 0.1436, 0.9731, 0.8197], ["O", 0.5204, 0.1822, 0.7493], ["Hf", 0.1944, 0.9203, 0.763], ["O", 0.247, 0.8394, 0.7101], ["O", 0.6135, 0.9477, 0.8207], ["Hf", 0.8235, 0.3557, 0.8248], ["Ta", 0.1549, 0.6858, 0.9164], ["O", 0.3765, 0.3317, 0.7949], ["O", 0.8237, 0.8869, 0.7238], ["Ta", 0.1455, 0.9052, 0.8757], ["O", 0.4353, 0.0538, 0.8012], ["O", 0.0295, 0.9075, 0.7441], ["Hf", 0.1124, 0.1083, 0.5369], ["O", 0.4224, 0.3973, 0.6576], ["O", 0.1352, 0.2214, 0.8869], ["O", 0.8563, 0.8429, 0.9786], ["Ta", 0.2526, 0.8968, 0.5096], ["Hf", 0.6151, 0.1164, 0.8019], ["O", 0.9529, 0.4666, 0.5528], ["Ta", 0.8812, 0.9773, 0.7703], ["O", 0.3322, 0.4347, 0.5827]]}, "definitions": "The barrier for holes is the channel's valence edge less the insulator's, and that for electrons is the insulator's conduction edge less the channel's. By our own rule, the glass's valence edge passes over one filled level for every 20 anions, which in oxides usually puts it 0.2 to 0.7 eV under the highest, and with nitrogen can put it further. Its conduction edge passes over up to as many empty levels that are spread over fewer than ten atoms.", "run_times": ["r²SCAN and HSE06 on the channel's crystal in our DFT code (8 atoms): 28 s on 16 vCPUs (AMD EPYC).", "melt, quench and vibrations of the glass with PET-MAD, 6 runs (96 atoms): 2,324 to 2,488 s each on 4 vCPUs (AMD EPYC).", "r²SCAN relaxation of the glass in our DFT code, 6 runs (96 atoms): 133 to 468 s each on 16 vCPUs (AMD EPYC, Intel Xeon).", "levels of the glass in our DFT code, once with HSE06 and twice with dielectric-dependent PBE0, 6 runs (96 atoms): 323 to 641 s each on 16 vCPUs (AMD EPYC, Intel Xeon).", "melt and quench of the insulator on the channel with PET-MAD, 10 runs (244 atoms): 1,042 to 1,376 s each on 16 vCPUs (AMD EPYC).", "r²SCAN relaxation of the stack in our DFT code, 10 runs (244 atoms): 355 to 905 s each on 16 vCPUs (AMD EPYC, Intel Xeon)."]}